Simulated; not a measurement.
{"formula": "La3MgNi8", "space_group": "R3m", "property": "plasma frequency and Fermi velocity", "method": {"name": "r²SCAN", "program": "The DFT code and BoltzTraP2 26.3.1", "known_error": "In our tests on 28 metals, its plasma frequencies missed the measured ones by 13% in the median and were mostly too high, most of all in the magnets Fe and FeSn, at 1.7 and 2.6 times the measured."}, "notes": ["BoltzTraP2 interpolated the bands from 290 irreducible k-points. The sums over the Fermi surface are at 300 K, without spin–orbit coupling. The plasma frequency is Drude's, unscreened. All electrons are taken to have one mean free path λ, which isn't calculated. Correlations that make electrons heavier are left out."], "values": {"plasma_frequency_eV": 2.01, "rms_fermi_velocity_1e5_m_per_s": 2.15, "resistivity_times_mean_free_path_1e-16_ohm_m2": 28.1, "lowest_plasma_frequency_eV": 1.44, "highest_plasma_frequency_eV": 2.24, "resistivity_times_mean_free_path_along_best_axis_1e-16_ohm_m2": 22.6, "resistivity_times_mean_free_path_along_worst_axis_1e-16_ohm_m2": 55.0}, "structure": {"cell": {"a": 5.057, "c": 25.125}, "sites": [["La", "3a", 0, 0, 0], ["La", "3a", 0, 0, 0.1269], ["La", "3a", 0, 0, 0.5097], ["Mg", "3a", 0, 0, 0.6312], ["Ni", "3a", 0, 0, 0.3154], ["Ni", "3a", 0, 0, 0.8169], ["Ni", "9b", 0.1672, 0.8328, 0.9024], ["Ni", "9b", 0.1688, 0.8312, 0.3973]], "relaxed_in": "r²SCAN", "starting_structure": "a calculated one from the Alexandria database"}, "ground_state": {"method": "r²SCAN", "program": "dft", "energy_above_hull_meV_per_atom": 3, "magnetic_order": "none"}, "notes_on_the_results": {"notes": ["The plasma frequency is 2.24 eV in the ab plane and 1.44 along c, with a root mean square of 2.01. On their own k-mesh, these sums have 0.52 states per eV and atom at the Fermi level.", "The resistivity times λ is 22.6 × 10⁻¹⁶ Ω m² in the ab plane and 55.0 along c, with a harmonic mean of 28.1."]}, "run_times": {"this_property": ["r²SCAN single point with band energies (12 atoms, 256 k-points, bands at 58 k-points): 39 s on 4 vCPUs (AMD EPYC).", "r²SCAN single point with band energies, 4 runs (12 atoms, 256 k-points): from 17 s (bands at 132 k-points) to 36 s (bands at 320 k-points) on 16 vCPUs (AMD EPYC), summing to 1.9 min.", "BoltzTraP2, band interpolation and Boltzmann transport, 3 runs (12 atoms, 9 bands): from 4 s (58 irreducible k-points) to 4 s (290 irreducible k-points) on 4 vCPUs (AMD EPYC), summing to 12 s.", "Together these used 34 vCPU-minutes."]}}